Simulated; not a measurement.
{"formula": "CuScSnS3", "space_group": "Cmcm", "property": "relaxed structure and formation energy", "method": {"name": "r²SCAN", "program": "dft", "known_error": "On compounds other than oxides and halides in our tests, it missed measured formation enthalpies by 0.06 eV per atom and volumes by 1.6% on average. Its competing phases and elements may have used any of our builds. Put on one zero, their energies agreed within 0.13 meV per atom in nine of ten, but about one magnetic run in fifty ended in another state."}, "notes": ["A learned potential took the relaxation's first steps, and DFT finished it. No distortion of lower symmetry was looked for, except any that an order of spins or orbitals brings, so the crystal may be unstable against one.", "The values with spin–orbit coupling rest on a further run, with no atom moved. All the others leave it out.", "The hull is built from a list of measured and predicted phases of these elements, in the same method. Most of those were relaxed by a learned potential and then loosely by DFT, which in a few left the potential's cell as it was.", "In our tests the cohesive energies of 22 transition metals missed by 0.4 eV per atom on average, and a compound carries its elements' errors in proportion.", "A label such as S1 counts that element's sites, in the structure's order.", "The formation energy is relative to fcc Cu, hcp Sc (ferromagnetic in r²SCAN, unlike the real metal; the moments lower that metal by about 40 meV per Sc atom), grey Sn and orthorhombic S₈.", "Our list of phases has no other structure of this formula, so none was compared.", "r²SCAN puts Cu's and Ag's filled d levels too high, so such a compound's gap is typically 0.6 to 1.1 eV too narrow, and can close."], "values": {"formation_energy_eV_per_atom": -1.103, "energy_above_hull_meV_per_atom": 55, "cohesive_energy_eV_per_atom": 4.44, "band_gap_eV": 1.02, "gap_is_direct": false, "least_direct_gap_eV": 1.51, "density_g_per_cm3": 4.6, "volume_Å3_per_atom": 19.44, "magnetic_order": "none", "formation_energy_with_spin_orbit_eV_per_atom": -1.098, "band_gap_with_spin_orbit_eV": 1.0, "least_direct_gap_with_spin_orbit_eV": 1.5, "dimensions_of_bonding": 3, "is_polar": false, "nearest_neighbours_Å": {"Cu–S": 2.28, "Sc–S": 2.61, "Sn–S": 2.91}, "neighbours": {"Cu": "4 S (2 at 2.28 and 2 at 2.33 Å), 4 Sc at 3.10 Å and 2 Sn at 3.35 Å [CuS₄ tetrahedron]", "Sc": "6 S (4 at 2.61 and 2 at 2.62 Å) and 4 Cu at 3.10 Å [ScS₆ octahedron]", "Sn": "8 S (2 at 2.91, 4 at 3.01 and 2 at 3.35 Å) and 2 Cu at 3.35 Å", "S1": "2 Cu at 2.33 Å (108° apart), 2 Sc at 2.62 Å and 2 Sn at 2.91 Å", "S2": "1 Cu at 2.28 Å, 2 Sc at 2.61 Å and 3 Sn (2 at 3.01 and 1 at 3.35 Å)"}, "shortest_distances_of_other_pairs_Å": {"Cu–Cu": 3.77, "Sc–Sc": 3.77, "Sn–Sn": 3.77, "Sc–Sn": 3.99}, "lowest_mixture_of_other_formulas": [{"formula": "CuScS2", "space_group": "P3m1", "share_of_atoms": 0.667, "formation_energy_eV_per_atom": -1.493, "structure_is_from": "the Materials Project"}, {"formula": "SnS", "space_group": "Pnma", "share_of_atoms": 0.333, "formation_energy_eV_per_atom": -0.488, "structure_is_from": "the Materials Project"}], "energy_above_that_mixture_meV_per_atom": 55}, "structure": {"cell": {"a": 3.771, "b": 12.727, "c": 9.72}, "sites": [["Cu", "4c", 0, 0.4692, 0.25], ["Sc", "4a", 0, 0, 0], ["Sn", "4c", 0, 0.7513, 0.25], ["S", "4c", 0, 0.0772, 0.25], ["S", "8f", 0, 0.3651, 0.0594]], "relaxed_in": "r²SCAN", "before_relaxation": {"source": "a calculated one from the Open Quantum Materials Database", "space_group": "Cmcm", "cell": {"a": 3.777, "b": 12.703, "c": 9.712}, "sites": [["Cu", "4c", 0, 0.4664, 0.25], ["Sc", "4a", 0, 0, 0], ["Sn", "4c", 0, 0.752, 0.25], ["S", "4c", 0, 0.0764, 0.25], ["S", "8f", 0, 0.3637, 0.0565]]}}, "notes_on_the_results": {"notes": ["Through its 4 S, Cu shares edges with 4 Sc and 3 Sn, and corners with 2 Cu (Cu–S–Cu 108°) and 4 Sn. Through its 6 S, Sc shares edges with 4 Cu, 2 Sc and 6 Sn, and corners with 2 Sc (Sc–S–Sc 136°) and 4 Sn. Through its 8 S, Sn shares faces with 2 Sn, edges with 3 Cu, 6 Sc and 4 Sn, and corners with 4 Cu and 4 Sc.", "No moments survive from a start with parallel spins.", "The band gap is indirect, from Γ to the zone-boundary point k = (0.5, 0.5, 0). The least direct gap lies at Γ. Here k is in the reciprocal axes of the conventional cell."]}, "run_times": {"relaxation_and_ground_state": ["The learned potential PET-MAD, first guess at the structure, which DFT may not use (12 atoms): 12 s on 4 vCPUs (AMD EPYC).", "r²SCAN single point, 2 runs (12 atoms): 8 s (24 k-points) and 10 s (48 k-points, spin-polarised) on 4 vCPUs (AMD EPYC).", "r²SCAN relaxation (12 atoms, 48 k-points, 7 steps): 22 s on 4 vCPUs (AMD EPYC).", "r²SCAN relaxation (12 atoms, 160 k-points, 2 steps): 9 s on 16 vCPUs (AMD EPYC).", "r²SCAN single point with band energies (12 atoms, 48 k-points, bands at 83 k-points): 8 s on 16 vCPUs (AMD EPYC).", "r²SCAN single point with band energies (12 atoms, 48 k-points, bands at 9 k-points): 11 s on 4 vCPUs (AMD EPYC).", "r²SCAN+SOC single point with band energies (12 atoms, 24 k-points, bands at 12 k-points): 10 s on 16 vCPUs (AMD EPYC).", "Together these used 11 vCPU-minutes."]}}